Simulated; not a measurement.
{"fragment": "CCHCHCCC", "formula": "C6H2", "face": "IrAl(110)", "about": "Part of a network of reactions for the thermal atomic layer deposition of IrAl on itself. The slab was cut from the crystal at rev-vdW-DF2's lattice (a = 3.006 Å), and is 6.5 Å thick, with its lowest 50% of atoms held and Al and Ir outermost. In rev-vdW-DF2 it had the lowest surface energy, by only 1 to 3%, of 8 endings of 5 low-index faces that aren't polar, each in its smallest cell, at chemical potentials midway between those of the film's equilibria with its two neighbouring solids. In rev-vdW-DF2's tests of this slab with Cl, CO and an adatom, a finer k-mesh than the energies' moved an energy of adsorption by up to 0.04 eV (2.2%), a wider cell (where the site was the same) by 0.02 eV (1.0%), and more held layers by 0.08 eV (4.1%), where the percentages are of those energies' mean size.", "method": "Plane-wave PAW DFT. rev-vdW-DF2 made the structures and vibrations, from starts that learned potentials proposed, and r²SCAN+rVV10, optB88-vdW and RPBE are single points on those structures. optB88-vdW is close kin to rev-vdW-DF2, so their agreement shows little, and RPBE has no dispersion, so it binds large fragments too weakly. A star marks what is adsorbed. Each fragment is alone in its cell on a clean face, where a film that grows is crowded and rough. Energies are electronic, with no zero-point energy unless they say so. The slab is Al32Ir32, with its lowest 32 atoms held, in a cell of 1.02 nm² by 22.5 Å, with a dipole correction. Its k-mesh is 2×2 shifted for structures and 3×3 for energies, which are extrapolated from a Gaussian smearing of 0.2 eV. Each energy had a search for lower electronic states. rev-vdW-DF2's also tested for a magnet, and the other methods have spin only where it found one. Free molecules and solids were relaxed in rev-vdW-DF2 too, in cells and meshes of their own, and each method has one cutoff for them and the slab. Atoms count as bonded within 1.22 times the sum of their covalent radii plus 0.1 Å, and hollows of different stacking aren't told apart. Wavenumbers are with the slab held still, so by the reduced mass the stretch of a bond to one of its atoms is too low, by up to about half where that atom is much the lighter.", "search": "The learned potential PET-MAD relaxed 112 starts, which were made by docking it at random sites. It then tried 96 changes to the lowest. Another learned potential relaxed 144 more starts. DFT relaxed 4 of the proposed structures.", "known_errors": ["Against 9 binding energies of H, O and small molecules on Ru, Rh and Ir, derived from measurements, the mean absolute error was 0.33 eV (29% of the mean size) in rev-vdW-DF2, 0.49 (43%) in r²SCAN+rVV10, 0.33 (29%) in optB88-vdW and 0.29 (25%) in RPBE. In rev-vdW-DF2, all of them were too strong. RPBE's error is mostly that of NH₃ and two alkanes, which it binds too weakly or not at all. In rev-vdW-DF2, 7 differences between them of over 0.2 eV (0.61 on average) were 25% off, and 100% had the right sign. So rev-vdW-DF2 missed our pass mark (0.2 eV and 25%, with differences under 50% off and 85% right in sign). Trends between faces are barely tested. No measured case had a halogen, a precursor or a large ligand, or was on Mo or a compound.", "A random 75 early fragments were searched again, about three times as hard and from another seed. In rev-vdW-DF2 that found a state over 0.1 eV lower (3% of a mean formation energy) in 6 of them, by at most 0.8 eV. The larger ones among them had had about 50 to 65 starts on PET-MAD, where later ones have 112."], "first_starts_that_became_something_else_on_PET-MAD": {"cyclo[CCCCCHCH]*": 5, "CHCCHCCC*": 2, "CCCHCCC* + H*": 1}, "formation_energy_eV": {"reaction": "6 CH4(g) → CCHCHCCC* + 11 H2(g)", "rev-vdW-DF2": 8.49, "r²SCAN+rVV10": 9.28, "optB88-vdW": 8.52, "RPBE": 10.24, "range": "1.75 eV, 19% of their mean size (0.79 eV without RPBE)", "signs": "agree"}, "in_rev-vdW-DF2": {"bonded": "C to 2 Al and 1 Ir; C to 2 Al; C to 1 Ir; C to 2 Al and 2 Ir", "bonds_to_the_slab_Å": {"C1–Ir(s)": [1.98], "C1–Al(s)": [2.29, 2.29], "C2–Al(s)": [2.48, 2.48], "C3–Ir(s)": [2.06], "C8–Al(s)": [2.05, 2.05], "C8–Ir(s)": [2.24, 2.29]}, "own_bonds_Å": {"C1–C2": 1.28, "C2–C3": 1.4, "C3–C4": 1.39, "C4–H5": 1.09, "C4–C6": 1.41, "C6–H7": 1.09, "C6–C8": 1.41}, "bader_charge_e": -2.12, "bader_charges_e": {"C1": -0.6, "C2": -0.43, "C3": -0.11, "C4": 0.01, "H5": 0.04, "C6": -0.0, "H7": 0.05, "C8": -1.09}, "work_function_eV": {"clean": 5.22, "with_it": 4.77}, "d_band_centre_of_the_bonded_atoms_when_clean_eV": -1.69, "largest_move_of_a_slab_atom_Å": 0.26, "wavenumbers_cm-1": "100 180 223 338 352 367 390 424 438 485 544 562 726 781 900 980 1090 1160 1258 1362 1462 1799 3053 3075", "poses_and_their_eV_above_it_on_the_structures_mesh": [["C to 2 Al and 1 Ir; C to 2 Al; C to 1 Ir; C to 2 Al and 2 Ir", 0.0], ["C to 1 Al and 2 Ir (×2); C to 1 Al and 1 Ir (×2); C to 1 Ir", 0.19], ["C to 2 Al and 1 Ir; C to 1 Al and 1 Ir; C to 1 Ir; C to 1 Al and 2 Ir", 0.32]], "structure_Å": "C1 0.00 0.00 1.31; C2 0.95 -0.67 1.85; C3 2.09 -1.48 1.79; C4 2.88 -2.04 2.78; H5 2.66 -1.88 3.84; C6 3.98 -2.82 2.38; H7 4.64 -3.28 3.12; C8 4.22 -2.99 1.00; Al(s) 1.67 0.71 -0.08; Al(s) -0.12 -1.81 -0.08; Ir(s) -1.09 0.77 -0.15; Ir(s) 2.66 -1.88 -0.15; Al(s) 5.22 -1.54 -0.06; Al(s) 3.19 -4.41 -0.06; Ir(s) 5.82 -4.12 -0.19"}, "run_times": ["a search for a fragment's poses with the learned potential PET-MAD (72 atoms): 455 s on 16 vCPUs (Intel Xeon).", "relaxations with a learned potential, and not DFT (72 atoms): 22 s on one shared H100.", "rev-vdW-DF2 relaxation of a slab, 5 runs (64 to 72 atoms): 18 to 148 s each on 16 vCPUs (AMD EPYC, Intel Xeon).", "rev-vdW-DF2 single point on a slab, with a search for lower electronic states, 3 runs (64 to 72 atoms): 18 to 230 s each on 16 vCPUs (AMD EPYC, Intel Xeon).", "r²SCAN+rVV10 single point on a slab, with a search for lower electronic states, 2 runs (64 to 72 atoms): 67 to 101 s each on 16 vCPUs (AMD EPYC).", "optB88-vdW single point on a slab, with a search for lower electronic states, 2 runs (64 to 72 atoms): 24 to 71 s each on 16 vCPUs (AMD EPYC, Intel Xeon).", "RPBE single point on a slab, with a search for lower electronic states, 2 runs (64 to 72 atoms): 18 to 31 s each on 16 vCPUs (AMD EPYC).", "rev-vdW-DF2 force constants of an adsorbate by finite differences in the DFT code, 2 runs (72 atoms): 352 to 478 s each on 16 vCPUs (Intel Xeon)."]}